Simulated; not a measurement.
{"formula": "Sr4Au3In", "space_group": "Pmm2", "property": "electric field gradients and quadrupole couplings", "method": {"name": "r²SCAN", "program": "dft", "known_error": "These runs use's own PAW data, which differ from the ground state's."}, "notes": ["The gradients are for atoms at rest. Vzz is the tensor's principal value of largest size. A coupling is the size of eQVzz/h, for the isotope's tabulated quadrupole moment Q (Stone, IAEA, INDC(NDS)-0833, 2021). A site's number counts its element's sites in the structure's order.", "Spin–orbit coupling is left out, which can move the gradients at and beside Au and In. In our tests it moved some heavy elements' by next to nothing, and Bi's in Bi₂Se₃ by over half."], "caution": "Some of these results are doubtful; see the notes after them.", "values": {"sites": {"Sr1": {"Vzz_1e21_V_per_m2": 1.38, "asymmetry": 0.05, "isotope": "87Sr", "quadrupole_coupling_size_MHz": 10.2, "highest_NQR_line_MHz": 1.7}, "Sr2": {"Vzz_1e21_V_per_m2": 0.95, "asymmetry": 0.9, "isotope": "87Sr", "quadrupole_coupling_size_MHz": 7.01, "highest_NQR_line_MHz": 1.09}, "Sr3": {"Vzz_1e21_V_per_m2": -0.87, "asymmetry": 0.8, "isotope": "87Sr", "quadrupole_coupling_size_MHz": 6.44, "highest_NQR_line_MHz": 1.02}, "Sr4": {"Vzz_1e21_V_per_m2": 0.59, "asymmetry": 0.68, "isotope": "87Sr", "quadrupole_coupling_size_MHz": 4.34, "highest_NQR_line_MHz": 0.695}, "Au1": {"Vzz_1e21_V_per_m2": 12.8, "asymmetry": 0.67, "Vzz_axis": "along a", "isotope": "197Au", "quadrupole_coupling_size_MHz": 169, "highest_NQR_line_MHz": 90.7}, "Au2": {"Vzz_1e21_V_per_m2": 11.2, "asymmetry": 0.93, "Vzz_axis": "along a", "isotope": "197Au", "quadrupole_coupling_size_MHz": 148, "highest_NQR_line_MHz": 84.2}, "Au3": {"Vzz_1e21_V_per_m2": 28.8, "asymmetry": 0.59, "Vzz_axis": "along a", "isotope": "197Au", "quadrupole_coupling_size_MHz": 381, "highest_NQR_line_MHz": 201}, "In": {"Vzz_1e21_V_per_m2": 9.38, "asymmetry": 0.03, "isotope": "115In", "quadrupole_coupling_size_MHz": 175, "highest_NQR_line_MHz": 29.2}}}, "structure": {"cell": {"a": 4.324, "b": 4.835, "c": 11.839}, "sites": [["Sr", "1a", 0, 0, 0], ["Sr", "1b", 0, 0.5, 0.2935], ["Sr", "1c", 0.5, 0, 0.5056], ["Sr", "1d", 0.5, 0.5, 0.7747], ["Au", "1a", 0, 0, 0.7164], ["Au", "1b", 0, 0.5, 0.5677], ["Au", "1c", 0.5, 0, 0.2164], ["In", "1d", 0.5, 0.5, 0.0753]], "relaxed_in": "r²SCAN", "starting_structure": "a calculated one from the Alexandria database"}, "ground_state": {"method": "r²SCAN", "program": "dft", "energy_above_hull_meV_per_atom": 41, "magnetic_order": "none"}, "notes_on_the_results": {"notes": ["By Löwdin's projections in the DFT code, Au1's d orbitals hold 9.72 electrons, and dxy + dx²−y² − (dxz + dyz)/2 − dz² is 0.00, with z along the axis of Vzz; Au2's d orbitals hold 9.72 electrons, and dxy + dx²−y² − (dxz + dyz)/2 − dz² is −0.01, with z along the axis of Vzz; Au3's d orbitals hold 9.68 electrons, and dxy + dx²−y² − (dxz + dyz)/2 − dz² is −0.03, with z along the axis of Vzz. These counts move charge from anions to cations, so they compare only between sites with like neighbours, and to about 0.03 electron. A positive imbalance makes Vzz more positive, but uneven p orbitals, which aren't counted, often outweigh it.", "The gradient at Au1, Au2 and Au3 is less sure than the known error says. Those of linear gold(I) were 11 to 38% too small, and those of square-planar gold(III) up to 1.9 mm/s off, most of all where the measured one is near zero.", "At Sr1, Sr2, Sr3, Sr4 and In, a coarser mesh of k-points may change the gradient by up to a quarter, or by 0.04 × 10²¹ V/m² where it is small.", "Where the asymmetry is near 1, Vzz's sign and axis say little."]}, "run_times": {"this_property": ["r²SCAN single point with electric field gradients (8 atoms, 1,560 k-points): 3.7 min on 4 vCPUs (Intel Xeon).", "r²SCAN single point with electric field gradients on a coarser k-mesh as a check (8 atoms, 792 k-points): 50 s on 4 vCPUs (Intel Xeon).", "r²SCAN single point (8 atoms, 336 k-points): 46 s on 4 vCPUs (AMD EPYC).", "Together these used 21 vCPU-minutes."]}}